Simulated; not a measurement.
{"formula": "MgMoB4", "space_group": "P6/mmm", "property": "relaxed structure and formation energy", "method": {"name": "r²SCAN", "program": "dft", "known_error": "On alloys and other crystals with few anions or none in our tests, it missed measured formation enthalpies by 0.05 eV per atom and volumes by 1.5% on average. Its competing phases and elements may have used any of our builds. Put on one zero, their energies agreed within 0.13 meV per atom in nine of ten, but about one magnetic run in fifty ended in another state."}, "notes": ["A learned potential took the relaxation's first steps, and DFT finished it. No distortion of lower symmetry was looked for, except any that an order of spins or orbitals brings, so the crystal may be unstable against one.", "The hull is built from a list of measured and predicted phases of these elements, in the same method. Most of those were relaxed by a learned potential and then loosely by DFT, which in a few left the potential's cell as it was.", "In our tests the cohesive energies of 22 transition metals missed by 0.4 eV per atom on average, and a compound carries its elements' errors in proportion.", "The states at the Fermi level are averaged over about 0.1 eV.", "The formation energy is relative to hcp Mg, bcc Mo and α-rhombohedral B."], "structure": {"cell": {"a": 3, "c": 6.97}, "sites": [["Mg", "1a", 0, 0, 0], ["Mo", "1b", 0, 0, 0.5], ["B", "4h", "1/3", "2/3", 0.2577]], "relaxed_in": "r²SCAN", "before_relaxation": {"source": "a calculated one, made by putting other elements into a structure from the Materials Project or the Crystallography Open Database and relaxing it with the learned potential PET-OMat", "space_group": "P6/mmm", "cell": {"a": 3.009, "c": 6.975}, "sites": [["Mg", "1a", 0, 0, 0], ["Mo", "1b", 0, 0, 0.5], ["B", "4h", "1/3", "2/3", 0.2591]]}}, "values": {"formation_energy_eV_per_atom": -0.319, "energy_above_hull_meV_per_atom": 33, "cohesive_energy_eV_per_atom": 5.67, "band_gap_eV": 0.0, "states_at_fermi_level_per_eV_per_atom": 0.16, "unenhanced_sommerfeld_coefficient_mJ_per_K2_per_mol_of_atoms": 0.38, "density_g_per_cm3": 5.0, "volume_Å3_per_atom": 9.05, "magnetic_order": "none", "dimensions_of_bonding": 3, "is_polar": false, "nearest_neighbours_Å": {"B–B": 1.73, "Mo–B": 2.42, "Mg–B": 2.5}, "neighbours": {"Mg": "12 B at 2.50 Å and 6 Mg at 3.00 Å", "Mo": "12 B at 2.42 Å and 6 Mo at 3.00 Å", "B": "3 B at 1.73 Å, 3 Mo at 2.42 Å and 3 Mg at 2.50 Å"}, "shortest_distances_of_other_pairs_Å": {"Mg–Mo": 3.49}, "lowest_mixture_of_other_formulas": [{"formula": "Mg2MoB6", "space_group": "P6/mmm", "share_of_atoms": 0.75, "formation_energy_eV_per_atom": -0.315, "structure_is_from": "Alexandria"}, {"formula": "MoB2", "space_group": "R-3m", "share_of_atoms": 0.25, "formation_energy_eV_per_atom": -0.449, "structure_is_from": "the Materials Project"}], "energy_above_that_mixture_meV_per_atom": 30}, "notes_on_the_results": {"notes": ["The crystal lies 33 meV per atom above another structure of this formula, one from OQMD in space group Immm. That structure has a formation energy of −0.352 eV per atom and 8.8 Å³ per atom, and is listed with 6 atoms in its primitive cell. On its own mesh of k-points, that structure's gap is zero in r²SCAN.", "No lower state came from starting with parallel or opposed spins.", "Its electrons could fill whole bands, but these overlap the next by at least 1.21 eV."]}, "run_times": {"relaxation_and_ground_state": ["The learned potential PET-MAD, first guess at the structure, which DFT may not use (6 atoms): 17 s on 4 vCPUs (AMD EPYC).", "r²SCAN single point, 9 runs: from 3 s (6 atoms, 256 k-points, spin-polarised) to 8 s (12 atoms, 432 k-points, spin-polarised, light settings) on 4 vCPUs, summing to 46 s.", "r²SCAN relaxation (6 atoms, 864 k-points, 7 steps): 11 s on 4 vCPUs (Intel Xeon 6975P-C).", "r²SCAN single point with band energies (6 atoms, 1,014 k-points, bands at 320 k-points): 7 s on 4 vCPUs (Intel Xeon 6975P-C).", "Together these used 5.4 vCPU-minutes."]}}